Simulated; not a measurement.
{"step": "SiI3CH2CHCH2* → SiI2CH2CHCH2* + I*", "face": "CoSi(100)", "about": "Part of a network of reactions for the thermal atomic layer deposition of CoSi on itself. The slab was cut from the crystal at rev-vdW-DF2's lattice (a = 4.419 Å), and is 7.5 Å thick, with its lowest 50% of atoms held and Co and Si outermost. In rev-vdW-DF2 it had the lowest surface energy, by only 1 to 3%, of 29 endings of 6 low-index faces that aren't polar, each in its smallest cell, at chemical potentials midway between those of the film's equilibria with its two neighbouring solids. In rev-vdW-DF2's tests of this slab with Cl, CO and an adatom, a finer k-mesh than the energies' moved an energy of adsorption by up to 0.008 eV (0.5%), a wider cell (where the site was the same) by 0.005 eV (0.3%), and more held layers by 0.01 eV (0.7%), where the percentages are of those energies' mean size. The clean slab has no moment in rev-vdW-DF2, but r²SCAN+rVV10 has a magnetic state that is 20 meV an atom lower, which isn't used.", "method": "Plane-wave PAW DFT in our DFT code. rev-vdW-DF2 made the structures and vibrations, from starts that learned potentials proposed, and r²SCAN+rVV10, optB88-vdW and RPBE are single points on those structures. optB88-vdW is close kin to rev-vdW-DF2, so their agreement shows little, and RPBE has no dispersion, so it binds large fragments too weakly. A star marks what is adsorbed. Each fragment is alone in its cell on a clean face, where a film that grows is crowded and rough. Energies are electronic, with no zero-point energy unless they say so. The slab is Co48Si48, with its lowest 48 atoms held, in a cell of 1.17 nm² by 27.5 Å, with a dipole correction. Its k-mesh is 2×2 shifted for structures and 3×3 for energies, which are extrapolated from a Gaussian smearing of 0.2 eV. Each energy had a search for lower electronic states. rev-vdW-DF2's also tested for a magnet, and the other methods have spin only where it found one. Wavenumbers are with the slab held still, so by the reduced mass the stretch of a bond to one of its atoms is too low, by up to about half where that atom is much the lighter. Reactants and products are each at their lowest found, and apart, from runs that aren't among those timed here. For a metal complex that any cycle doses, a whole silane, H2, O2, O3 and N2O, that is only among the forms in which it lands from the gas. Free molecules and solids were relaxed in rev-vdW-DF2 too, in cells and meshes of their own, and each method has one cutoff for them and the slab. Atoms count as bonded within 1.22 times the sum of their covalent radii plus 0.1 Å, and hollows of different stacking aren't told apart.", "search": "The learned potential PET-MAD began 18 scans and 40 guesses with the bonds half made, and refined the lowest, which it also tried at 24 other places. Another learned potential climbed from 32 copies of the lowest tops. DFT tried 4 of the lowest paths, and a lower one may exist. Moves between sites and conformers are taken to be faster than the step. One calculator jumped between all these structures, which is the likely cause of any warning on its trajectory's energy.", "known_errors": ["Against 15 barriers of small molecules on Ru, Rh, Ir and NiAl, derived from measurements (three are those of functionals that match molecular beams, one of them RPBE), the mean absolute error was 0.41 eV (46% of the mean size) in rev-vdW-DF2, 0.50 (55%) in r²SCAN+rVV10, 0.35 (39%) in optB88-vdW and 0.16 (18%) in RPBE. On average rev-vdW-DF2 put the 7 from the gas 0.56 eV (77%) too low, the 5 splittings on the surface 0.29 eV (31%) too low and the 3 recombinations 0.28 eV (22%) too high. In rev-vdW-DF2, 29 differences between them of over 0.2 eV (0.87 on average) were 58% off, and 86% had the right sign. So rev-vdW-DF2 missed our pass mark (0.2 eV and 25%, with differences under 50% off and 85% right in sign). RPBE met it. Trends between faces are barely tested. No measured case had a halogen, a precursor or a large ligand, or was on Mo or a silicide.", "A random 162 steps were searched again on PET-MAD alone, about three times as hard and from another seed. In rev-vdW-DF2 its top was over 0.1 eV lower (about 14% of a typical barrier) in 24, and that much higher in 11. Only 10 of the lower ones were converged saddles that lead to the products, and those were at most 0.5 eV lower.", "As a test of the program alone, VASP made r²SCAN+rVV10 single points on the same structures for 1099 steps of smaller fragments without spin. Its barriers differed from our DFT code's by a mean 0.004 eV (0.6% of their mean size), and by at most 0.03."], "outcome": "The top is a saddle that was converged on DFT's forces, with a negative curvature along its mode. DFT relaxations from its two sides gave the structures before and after it. Those could stop at 0.05 eV/Å, so either may be a shelf and no true minimum.", "top_above_the_reactants_eV": {"rev-vdW-DF2": 0.18, "r²SCAN+rVV10": 0.25, "optB88-vdW": 0.2, "RPBE": 0.25, "range": "0.07 eV, 32% of their mean size (0.07 eV without RPBE)"}, "top_above_the_free_molecule_eV": {"rev-vdW-DF2": -2.22, "r²SCAN+rVV10": -2.41, "optB88-vdW": -2.16, "RPBE": -0.28, "range": "2.13 eV, 121% of their mean size (0.25 eV without RPBE)", "signs": "agree"}, "reaction_energy_eV": {"r²SCAN+rVV10": -1.53, "optB88-vdW": -1.46, "RPBE": -1.45, "signs": "agree"}, "rates": {"about": "By transition-state theory, at kT/h over the highest in free energy of the top and the two sides, with no tunnelling, diffusion or count of equivalent paths. Where two fragments meet, a constant is per site, and is to be multiplied by both coverages. The adsorbate's atoms vibrate harmonically on a rigid slab, with imaginary modes and those under 50 cm⁻¹ raised to that, which understates the entropy of what is loosely bound.", "°C": [200, 300, 400], "forward": {"rev-vdW-DF2_zero_point_change_to_the_top_eV": -0.01, "rev-vdW-DF2_prefactor_over_the_top_at_300_°C_per_s": "2.7e+12", "log10_rate_constant_per_s": {"rev-vdW-DF2": [10.6, 10.9, 11.2], "r²SCAN+rVV10": [9.8, 10.3, 10.6], "optB88-vdW": [10.4, 10.8, 11.0], "RPBE": [9.9, 10.3, 10.7], "range": [0.8, 0.6, 0.6], "range_without_RPBE": [0.8, 0.6, 0.6]}}, "backward": {"rev-vdW-DF2_zero_point_change_to_the_top_eV": -0.01, "rev-vdW-DF2_prefactor_over_the_top_at_300_°C_per_s": "1.5e+12", "log10_rate_constant_per_s": {"rev-vdW-DF2": [-5.5, -2.4, -0.2], "r²SCAN+rVV10": [-6.7, -3.4, -1.1], "optB88-vdW": [-5.5, -2.4, -0.2], "RPBE": [-5.9, -2.7, -0.5], "range": [1.2, 1.0, 0.9], "range_without_RPBE": [1.2, 1.0, 0.9]}}, "from_the_gas": {"about": "Of an ideal gas that is trapped at every collision, and then either leaves or takes this step, on 15 sites a nm².", "collisions_per_site_and_s_at_10_Pa": [3800.0, 3500.0, 3200.0], "log10_chance_per_collision": {"rev-vdW-DF2": [0.0, 0.0, 0.0], "r²SCAN+rVV10": [0.0, 0.0, 0.0], "optB88-vdW": [0.0, 0.0, 0.0], "RPBE": [-4.9, -5.3, -5.5], "range": [4.9, 5.3, 5.5], "range_without_RPBE": [0.0, 0.0, 0.0]}}}, "in_rev-vdW-DF2": {"apart": {"SiI3CH2CHCH2*": "C to 1 Co (×2); I to 1 Co (×2)", "SiI2CH2CHCH2*": "C to 1 Co (×2); Si to 1 Co; I to 1 Co", "I*": "I to 1 Co and 1 Si"}, "along_the_path": {"before": {"eV_against_the_top_on_the_structures_mesh": -0.18, "parting_Si9–I10_Å": 2.52, "bonded": "C to 1 Co (×2); I to 1 Co (×2)"}, "top": {"eV_against_the_top_on_the_structures_mesh": 0.0, "parting_Si9–I10_Å": 2.55, "bonded": "C to 1 Co (×2); I to 1 Co (×2)"}, "after": {"eV_against_the_top_on_the_structures_mesh": -1.54, "parting_Si9–I10_Å": 5.19, "bonded": "C to 1 Co (×2); Si to 1 Co and 1 Si; I to 1 Co and 1 Si; I to 1 Co"}}, "at_the_top": {"bonds_to_the_slab_Å": {"C1–Co(s)": [2.04], "C4–Co(s)": [2.12], "I10–Co(s)": [2.63], "I12–Co(s)": [2.51]}, "own_bonds_Å": {"C1–C4": 1.42, "C4–C6": 1.52, "C6–Si9": 1.93, "Si9–I10": 2.55, "Si9–I11": 2.53, "Si9–I12": 2.65}, "bader_charge_e": -0.24, "bader_charges_e": {"C1": -0.15, "C4": -0.14, "C6": -0.66, "Si9": 1.5, "I10": -0.3, "I11": -0.45, "I12": -0.23}, "work_function_eV": {"clean": 4.79, "with_it": 4.64}, "d_band_centre_of_the_bonded_atoms_when_clean_eV": -1.05, "largest_move_of_a_slab_atom_Å": 0.22, "wavenumbers_cm-1": "40i 36 37 45 50 65 80 100 104 129 134 192 261 271 298 343 385 459 648 692 747 874 929 943 1052 1120 1148 1197 1335 1374 1431 2900 2945 2985 3012 3076", "structure_Å": "C1 0.00 0.00 2.08; H2 0.37 1.02 2.25; H3 -1.00 -0.19 2.48; C4 0.92 -1.08 2.08; H5 1.98 -0.81 2.17; C6 0.54 -2.39 2.76; H7 0.32 -2.18 3.82; H8 -0.37 -2.84 2.32; Si9 1.86 -3.79 2.90; I10 4.23 -2.93 2.54; I11 1.98 -4.22 5.40; I12 0.79 -6.19 2.48; Co(s) 0.35 -0.45 0.13; Co(s) 3.45 -3.52 0.09; Co(s) 0.39 -6.64 0.05"}}, "notes": ["SiI3CH2CHCH2* is taken as it lands from the gas, with no full bond from its Si to the slab. A form with one may be much lower, and may be the one in which it lands on another face."], "doubts": ["Some of these results are doubtful; see the notes after them."], "notes_on_the_results": {"doubts": ["SiI2CH2CHCH2* has a pose 0.41 eV lower in rev-vdW-DF2 that counts as broken, though its Si–I distance is only 3.29 Å, so its energy depends on where a bond is taken to end."]}, "run_times": ["a search for a fragment's poses with the learned potential PET-MAD (108 atoms): 1,399 s on 16 vCPUs (Intel Xeon).", "a search for a step's saddles with the learned potential PET-MAD (108 atoms): 2,171 s on 16 vCPUs (AMD EPYC).", "rev-vdW-DF2 search for a saddle and its ends in our DFT code, with the learned potential PET-MAD choosing the steps, 2 runs (108 atoms): 588 to 1,616 s each on 16 vCPUs (AMD EPYC).", "rev-vdW-DF2 relaxation of a slab in our DFT code (96 atoms): 26 s on 16 vCPUs (AMD EPYC).", "rev-vdW-DF2 single point on a slab in our DFT code, with a search for lower electronic states, 3 runs (96 to 108 atoms): 41 to 864 s each on 16 vCPUs (AMD EPYC).", "r²SCAN+rVV10 single point on a slab in our DFT code, with a search for lower electronic states, 2 runs (96 to 108 atoms): 178 to 247 s each on 16 vCPUs (AMD EPYC).", "optB88-vdW single point on a slab in our DFT code, with a search for lower electronic states, 2 runs (96 to 108 atoms): 51 to 72 s each on 16 vCPUs (AMD EPYC).", "RPBE single point on a slab in our DFT code, with a search for lower electronic states, 2 runs (96 to 108 atoms): 47 to 64 s each on 16 vCPUs (AMD EPYC).", "searches for saddles and their ends with a learned potential, and not DFT (108 atoms): 31 s on one shared H100.", "rev-vdW-DF2 force constants of an adsorbate by finite differences in our DFT code, 2 runs (108 atoms): 665 to 883 s each on 16 vCPUs (AMD EPYC)."]}